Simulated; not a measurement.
{"material": "amorphous SiO₂/largely crystalline HfO₂ with an oxide layer of 50% Nb and 50% Sc, at 10.9×10¹⁴ cations/cm²", "family": "thinner and thicker dipole layers between amorphous silica and largely crystalline hafnia", "design": {"dopant": "Nb", "codopant": "Sc", "share": 50, "cations": 12}, "added_cations_1e14_per_cm2": {"Nb": 5.44, "Sc": 5.44}, "method": "Learned potentials made this structure. NEP89 quenched the two films, and PET-MAD relaxed them, and then, with every mass set to 25 u, melted the middle of the stack at 5000 K, held it at 3200 K for 4.5 ps, cooled it to 1400 K in 9 ps and then to 100 K, and relaxed it. r²SCAN at 500 eV (PAW, Γ point, dipole correction) then relaxed it for up to 12 steps, towards 0.12 eV/Å. Atoms tagged 0 stayed where the potentials put them, and those tagged 2 moved as one body. The undoped stacks' and crystalline oxides' values were calculated beforehand in the DFT code, with the same PAW files. A threshold shift is the vacuum step of a blank, which is the same stack with a layer of HfO₂, less this stack's. The blank's layer has as many cations as this one. What HSE06 adds to the blank is taken from a blank with eight. No cell was tested for whether bonds still join the silica to the hafnia.", "check_against_measurements": "At this dose the method failed its check. With La, Al and Y, mean shifts from the blank were 0.37 V off, where predicting no shift gives 0.29, though the three came out in the measured order. From the stack with no layer, which wasn't the check's zero, they were 0.20 V off. The measured values were interpolated or scaled from other doses, and the other elements and quantities are unchecked at this one. No measured shift was compared for Nb. Measured with Sc alone, in other stacks: −0.05 V for a whole film of its oxide, with fixed charge taken out (Adachi et al., ECS Transactions 11(4), 157, 2007).", "limits": "There is no silicon channel, gate metal or fixed charge, and the layer was put at the interface by hand. The potentials have no explicit long-range electrostatics. PET-MAD's energies favour large dipoles more than r²SCAN's do, so it probably exaggerates differences between layers. The slab's free faces can set its gap. The melt's height is fixed by an assumed volume for each oxide, which the added thickness mostly repeats.", "note": "This is one small glass. Its step scatters from glass to glass by 0.6 to 1.2 V, depending on the layer, so only the mean of many is a prediction. A state's shares are as the DFT code divides it among the atoms, and another division would give other shares.", "zero_of_the_shifts": "The blank only adds HfO₂ to HfO₂, which should shift nothing, yet its vacuum step lies 0.41 ± 0.05 V from that of the stack with no layer, for an unknown cause. So the zero of these shifts is unsure by about that much, and those from the blank were mostly more negative than the measured ones. This layer's mean shift is negative from the blank and positive from the stack with no layer, so the calculation doesn't show which way it moves a threshold.", "threshold_shift_of_all_cells_V": {"mean": -0.199, "standard_error": 0.065, "cells": 128, "mean_from_the_stack_with_no_layer": 0.211}, "r2SCAN": {"vacuum_step_hafnia_less_silica_eV": -1.311, "slab_gap_eV": 4.017, "highest_filled_state_shares": {"O": 0.94, "Si": 0.0, "Hf": 0.01, "Nb": 0.02, "Sc": 0.02}, "lowest_empty_state_shares": {"O": 0.3, "Si": 0.01, "Hf": 0.01, "Nb": 0.62, "Sc": 0.06}, "threshold_shift_V": -0.445, "largest_force_left_eV_per_angstrom": 0.117, "dopants": {"Nb": {"effective_coordination_number": 4.44, "oxygen_bond_angstrom": 1.903, "share_of_its_oxygens_on_Si": 0.24, "share_of_its_oxygens_on_Hf": 0.2}, "Sc": {"effective_coordination_number": 5.48, "oxygen_bond_angstrom": 2.098, "share_of_its_oxygens_on_Si": 0.12, "share_of_its_oxygens_on_Hf": 0.42}}, "Si_O_Si_bridges": 44, "oxygens_on_one_Si": 8, "O_O_bonds": 0}, "structure_from_the_learned_potentials": {"cell_angstrom": [10.5, 10.5, 31.0], "elements": "O O O O O O O O O Si O O Si Si O Si Si Si O O O O O O O Si O O O O O Si O O O O O O O O O O Si Si Si O Si O O O Si O O O Si Si O O Si Si Si O Si O Si Si O O Si O Si Si O Hf O O Hf Hf Hf O O Hf Hf O O O O Hf O O O O Hf Hf Hf Hf Hf O O O O Hf Hf O O O Hf O Hf O O O Hf Hf O O Hf O O Hf O Hf O O O Hf Hf O O O O O O Hf O O O O O O O O O O Nb O Sc O O O O O O O O O Sc O Sc O O Nb O Nb O Sc O O O O Sc O O O Nb Nb Nb O O Sc", "tags": "011011101101010001010010001001110010000111001101111111010001000001001111211122121221111211221111112221122222122211212222221212211111221222121111111111111111111111111111111111111111", "positions_angstrom": [[2.528, 2.356, 7.977], [2.798, 7.979, 11.253], [9.633, 0.739, 10.708], [9.384, 2.866, 5.705], [2.815, 2.445, 12.519], [1.268, 4.463, 11.524], [9.121, 8.757, 10.915], [5.701, 1.542, 8.363], [4.239, 1.877, 10.476], [1.667, 7.941, 10.113], [9.777, 0.232, 5.974], [0.641, 6.854, 10.673], [1.121, 2.605, 8.751], [9.651, 1.144, 12.294], [4.651, 5.591, 5.435], [5.046, 5.304, 8.589], [5.757, 1.38, 6.75], [9.913, 9.807, 9.981], [10.267, 6.33, 7.79], [8.184, 1.628, 12.792], [6.161, 8.542, 8.092], [0.676, 4.146, 8.595], [4.852, 8.188, 12.883], [8.3, 8.687, 6.423], [2.06, 7.514, 8.575], [2.782, 2.344, 6.359], [3.487, 10.402, 12.168], [6.246, 7.569, 5.649], [6.214, 5.723, 7.557], [6.976, 10.052, 11.824], [0.98, 9.409, 10.046], [0.052, 5.497, 11.247], [2.756, 3.814, 5.671], [6.211, 10.37, 6.275], [6.822, 2.002, 10.629], [10.495, 1.789, 7.91], [9.468, 9.701, 8.429], [2.093, 6.323, 6.266], [4.251, 1.66, 6.137], [4.814, 9.15, 10.286], [1.378, 2.189, 10.275], [6.894, 7.682, 10.533], [6.706, 8.83, 6.595], [8.045, 3.649, 6.291], [4.011, 8.942, 11.691], [5.436, 1.519, 12.781], [3.29, 5.213, 6.253], [7.799, 7.812, 13.017], [0.183, 2.339, 12.583], [4.805, 6.634, 9.466], [3.987, 1.438, 12.012], [5.496, 4.006, 9.453], [2.989, 9.122, 18.104], [5.656, 6.043, 15.807], [1.117, 7.121, 7.304], [6.843, 1.166, 12.02], [1.428, 1.684, 5.71], [7.371, 4.934, 5.463], [9.78, 4.975, 8.556], [1.451, 2.877, 11.744], [6.162, 5.963, 5.952], [6.855, 2.518, 6.314], [9.676, 9.382, 6.858], [8.59, 4.231, 7.731], [10.389, 1.69, 6.278], [5.677, 8.005, 9.531], [3.717, 4.89, 7.784], [0.492, 8.458, 6.613], [5.983, 9.572, 17.274], [9.411, 5.088, 10.14], [5.556, 2.404, 9.7], [7.676, 8.596, 11.607], [3.492, 9.128, 25.565], [3.43, 4.302, 20.087], [8.707, 0.065, 15.774], [3.442, 2.868, 21.605], [1.742, 2.728, 25.135], [1.743, 7.977, 25.132], [10.451, 4.378, 20.15], [6.994, 6.688, 25.501], [8.738, 3.337, 19.963], [3.492, 5.313, 24.034], [5.243, 7.976, 25.133], [3.703, 8.028, 21.137], [1.513, 8.362, 19.937], [8.801, 8.56, 19.958], [7.073, 5.64, 21.876], [10.496, 0.063, 24.034], [10.448, 8.131, 21.817], [7.349, 10.254, 17.867], [10.49, 3.878, 25.558], [5.241, 9.443, 23.745], [1.695, 1.776, 21.45], [5.157, 1.649, 21.422], [5.32, 6.712, 21.449], [10.441, 9.639, 20.412], [6.841, 3.889, 19.536], [9.057, 5.946, 19.711], [10.493, 6.689, 25.501], [3.494, 1.438, 25.507], [1.743, 4.192, 23.743], [7.111, 9.743, 19.974], [3.357, 9.681, 20.035], [8.745, 9.447, 23.741], [1.745, 1.466, 23.553], [8.746, 6.718, 23.547], [8.742, 2.726, 25.128], [10.494, 9.13, 25.559], [8.667, 1.858, 21.449], [6.99, 3.876, 25.554], [5.239, 1.464, 23.547], [6.994, 1.437, 25.498], [8.677, 7.033, 21.374], [1.722, 6.987, 21.465], [5.242, 6.715, 23.55], [10.116, 1.869, 17.558], [5.241, 2.727, 25.128], [8.742, 4.195, 23.74], [8.748, 1.467, 23.545], [10.492, 5.312, 24.033], [1.745, 6.714, 23.55], [6.993, 0.06, 24.032], [6.904, 2.306, 18.243], [3.493, 3.879, 25.561], [1.656, 0.383, 19.975], [6.992, 5.312, 24.033], [3.493, 0.061, 24.039], [0.065, 5.61, 21.835], [5.131, 0.25, 19.932], [6.997, 0.31, 21.818], [3.481, 5.566, 21.862], [3.426, 0.306, 21.891], [1.746, 9.441, 23.741], [8.744, 7.979, 25.129], [7.975, 2.659, 15.831], [3.492, 6.687, 25.505], [10.493, 1.437, 25.505], [5.24, 4.193, 23.739], [5.678, 8.632, 18.629], [6.993, 9.128, 25.558], [6.825, 2.826, 21.437], [4.972, 2.924, 19.667], [3.395, 4.022, 18.031], [4.982, 0.289, 16.891], [8.389, 1.498, 17.155], [9.745, 7.837, 14.831], [6.97, 4.398, 15.736], [5.968, 8.488, 16.061], [7.905, 7.376, 17.66], [10.468, 4.549, 18.087], [7.133, 4.948, 17.811], [7.279, 5.18, 13.852], [5.277, 5.556, 19.76], [2.018, 4.167, 15.89], [6.752, 8.095, 21.195], [8.835, 0.542, 19.933], [1.403, 3.083, 17.538], [8.87, 5.551, 15.779], [5.984, 6.726, 17.699], [3.669, 6.483, 17.335], [1.654, 3.172, 19.778], [3.66, 4.913, 16.163], [2.775, 1.605, 17.275], [8.659, 6.35, 13.948], [9.853, 5.7, 12.692], [4.681, 2.244, 17.643], [3.503, 6.115, 14.568], [10.105, 10.345, 13.15], [5.021, 3.506, 16.059], [1.063, 10.081, 15.767], [2.928, 10.282, 16.539], [1.877, 5.804, 19.8], [10.484, 0.37, 21.966], [3.437, 8.805, 15.187], [4.65, 7.591, 14.718], [10.038, 9.653, 14.919], [9.274, 6.171, 17.614], [0.232, 7.286, 17.476], [10.48, 2.874, 21.666], [2.048, 7.291, 18.222]]}, "structure_after_r2SCAN": {"cell_angstrom": [10.5, 10.5, 31.0], "elements": "O O O O O O O O O Si O O Si Si O Si Si Si O O O O O O O Si O O O O O Si O O O O O O O O O O Si Si Si O Si O O O Si O O O Si Si O O Si Si Si O Si O Si Si O O Si O Si Si O Hf O O Hf Hf Hf O O Hf Hf O O O O Hf O O O O Hf Hf Hf Hf Hf O O O O Hf Hf O O O Hf O Hf O O O Hf Hf O O Hf O O Hf O Hf O O O Hf Hf O O O O O O Hf O O O O O O O O O O Nb O Sc O O O O O O O O O Sc O Sc O O Nb O Nb O Sc O O O O Sc O O O Nb Nb Nb O O Sc", "tags": "011011101101010001010010001001110010000111001101111111010001000001001111211122121221111211221111112221122222122211212222221212211111221222121111111111111111111111111111111111111111", "positions_angstrom": [[2.528, 2.356, 7.977], [2.751, 7.994, 11.232], [9.608, 0.753, 10.719], [9.384, 2.866, 5.705], [2.78, 2.519, 12.491], [1.163, 4.498, 11.566], [9.064, 8.779, 10.896], [5.701, 1.542, 8.363], [4.211, 1.937, 10.436], [1.618, 7.942, 10.1], [9.777, 0.232, 5.974], [0.578, 6.872, 10.663], [1.121, 2.605, 8.751], [9.592, 1.156, 12.305], [4.651, 5.591, 5.435], [5.046, 5.304, 8.589], [5.757, 1.38, 6.75], [9.886, 9.823, 9.987], [10.267, 6.33, 7.79], [8.127, 1.673, 12.78], [6.161, 8.542, 8.092], [0.676, 4.146, 8.595], [4.739, 8.36, 12.863], [8.3, 8.687, 6.423], [2.06, 7.514, 8.575], [2.782, 2.344, 6.359], [3.366, 10.487, 12.035], [6.246, 7.569, 5.649], [6.214, 5.723, 7.557], [6.913, 10.12, 11.739], [0.949, 9.418, 10.046], [-0.044, 5.54, 11.27], [2.756, 3.814, 5.671], [6.211, 10.37, 6.275], [6.802, 2.065, 10.626], [10.495, 1.789, 7.91], [9.468, 9.701, 8.429], [2.093, 6.323, 6.266], [4.251, 1.66, 6.137], [4.742, 9.181, 10.22], [1.344, 2.219, 10.287], [6.822, 7.714, 10.537], [6.706, 8.83, 6.595], [8.045, 3.649, 6.291], [3.92, 9.025, 11.617], [5.368, 1.538, 12.75], [3.29, 5.213, 6.253], [7.687, 7.945, 13.005], [0.151, 2.327, 12.609], [4.774, 6.64, 9.447], [3.93, 1.5, 11.962], [5.507, 4.026, 9.448], [2.671, 9.472, 18.015], [5.293, 6.333, 15.695], [1.117, 7.121, 7.304], [6.791, 1.219, 12.003], [1.428, 1.684, 5.71], [7.371, 4.934, 5.463], [9.78, 4.975, 8.556], [1.384, 2.916, 11.753], [6.162, 5.963, 5.952], [6.855, 2.518, 6.314], [9.676, 9.382, 6.858], [8.59, 4.231, 7.731], [10.389, 1.69, 6.278], [5.625, 8.02, 9.515], [3.717, 4.89, 7.784], [0.492, 8.458, 6.613], [5.577, 9.895, 17.228], [9.371, 5.085, 10.128], [5.546, 2.43, 9.681], [7.608, 8.661, 11.572], [3.085, 9.54, 25.455], [3.03, 4.687, 19.98], [8.356, 0.27, 15.732], [3.042, 3.263, 21.503], [1.336, 3.139, 25.025], [1.336, 8.388, 25.022], [10.05, 4.749, 20.052], [6.588, 7.099, 25.391], [8.34, 3.709, 19.854], [3.085, 5.724, 23.924], [4.836, 8.387, 25.023], [3.31, 8.418, 21.044], [1.133, 8.752, 19.839], [8.395, 8.929, 19.858], [6.672, 6.028, 21.767], [10.089, 0.474, 23.924], [10.051, 8.525, 21.708], [6.943, 10.593, 17.798], [10.084, 4.289, 25.448], [4.834, 9.854, 23.635], [1.293, 2.162, 21.338], [4.748, 2.041, 21.311], [4.922, 7.099, 21.339], [10.042, 10.015, 20.302], [6.44, 4.242, 19.421], [8.651, 6.312, 19.603], [10.087, 7.1, 25.391], [3.087, 1.849, 25.397], [1.336, 4.603, 23.633], [6.712, 10.113, 19.902], [2.955, 10.066, 19.942], [8.338, 9.858, 23.631], [1.338, 1.877, 23.443], [8.339, 7.129, 23.437], [8.336, 3.137, 25.018], [10.087, 9.541, 25.449], [8.273, 2.241, 21.336], [6.583, 4.288, 25.444], [4.832, 1.875, 23.437], [6.587, 1.848, 25.388], [8.279, 7.416, 21.267], [1.328, 7.373, 21.354], [4.836, 7.126, 23.439], [9.709, 2.21, 17.422], [4.834, 3.138, 25.018], [8.335, 4.606, 23.63], [8.341, 1.878, 23.435], [10.085, 5.723, 23.923], [1.338, 7.125, 23.439], [6.586, 0.472, 23.922], [6.513, 2.661, 18.124], [3.086, 4.29, 25.45], [1.257, 0.766, 19.865], [6.585, 5.723, 23.922], [3.086, 0.472, 23.928], [-0.333, 6.006, 21.72], [4.726, 0.639, 19.82], [6.594, 0.703, 21.717], [3.082, 5.957, 21.753], [3.019, 0.704, 21.782], [1.339, 9.852, 23.631], [8.337, 8.39, 25.019], [7.532, 2.873, 15.68], [3.086, 7.098, 25.394], [10.086, 1.848, 25.394], [4.833, 4.604, 23.628], [5.309, 8.962, 18.592], [6.586, 9.539, 25.448], [6.419, 3.204, 21.322], [4.563, 3.3, 19.554], [2.978, 4.392, 17.916], [4.606, 0.619, 16.81], [7.99, 1.784, 17.038], [9.404, 7.944, 14.925], [6.579, 4.669, 15.665], [5.542, 8.772, 16.058], [7.524, 7.714, 17.508], [10.111, 4.91, 18.003], [6.72, 5.299, 17.712], [7.019, 5.365, 13.771], [4.876, 5.939, 19.647], [1.634, 4.456, 15.751], [6.36, 8.482, 21.134], [8.431, 0.92, 19.822], [1.007, 3.424, 17.437], [8.518, 5.702, 15.759], [5.578, 7.058, 17.597], [3.292, 6.843, 17.184], [1.26, 3.544, 19.68], [3.258, 5.228, 16.047], [2.386, 1.937, 17.176], [8.462, 6.441, 13.918], [9.705, 5.782, 12.679], [4.285, 2.572, 17.556], [3.093, 6.447, 14.48], [9.97, 10.365, 13.207], [4.608, 3.819, 15.954], [0.664, 10.183, 15.927], [2.569, 10.611, 16.429], [1.504, 6.194, 19.687], [10.074, 0.763, 21.849], [3.113, 9.183, 15.015], [4.29, 7.883, 14.67], [9.695, 9.765, 14.991], [8.893, 6.525, 17.529], [-0.152, 7.65, 17.474], [10.081, 3.267, 21.565], [1.693, 7.668, 18.126]]}, "run_times": ["melt and quench of 2 cells with the learned potential PET-MAD, 64 runs (180 atoms): 2,268 to 5,567 s each on 4 vCPUs (AMD EPYC, Intel Xeon).", "r²SCAN relaxation, 128 runs (180 atoms): 93 to 1,139 s each on 16 vCPUs (AMD EPYC, Intel Xeon).", "HSE06 single point, 4 runs (180 atoms): 490 to 1,133 s each on 16 vCPUs (AMD EPYC, Intel Xeon)."]}